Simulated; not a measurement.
{"formula": "SrSnSiO5", "space_group": "C2/c", "property": "Bader charges", "method": {"name": "r²SCAN, with Bader's analysis of the density", "program": "our DFT code", "known_error": "In our tests on over 100 crystals, our DFT code's and VASP's mean charges of an element differed by 0.01 e in the median, and by about 0.3 e at most, in perchlorates, where our DFT code's match a calculation with all the electrons."}, "notes": ["Sites are numbered by element in the order of the structure's list, and are given only where an element's atoms differ by 0.05 e or more.", "A Bader charge is not an oxidation state: in a salt it's usually smaller, and in an alloy it also counts how the atoms share the space.", "Our own script averages the atoms' charges, and gives any maximum of the density on a bond between two like atoms of a non-metal or metalloid to those atoms.", "The values leave out spin–orbit coupling.", "The remaining notes are on the crystal's structure and ground state.", "The gap in r²SCAN is typically 20 to 30% too narrow, by our tests."], "structure": {"cell": {"a": 6.823, "b": 9.149, "c": 7.228, "beta": 113.55}, "sites": [["Sr", "4e", 0, 0.3383, 0.25], ["Sn", "4a", 0, 0, 0], ["Si", "4e", 0, 0.686, 0.25], ["O", "4e", 0, 0.079, 0.25], ["O", "8f", 0.1, 0.2109, 0.6223], ["O", "8f", 0.1796, 0.4239, 0.9085]], "relaxed_in": "r²SCAN", "starting_structure": "a calculated one from the Alexandria database"}, "values": {"mean_charges_e": {"Sr": 1.66, "Sn": 2.64, "Si": 3.31, "O": -1.52}, "charges_of_unlike_sites_e": {"O1": -1.32, "O2": -1.57, "O3": -1.58}, "mean_basin_volumes_Å3": {"Sr": 16.4, "Sn": 9.7, "Si": 2.9, "O": 14.9}}, "ground_state": {"method": "r²SCAN", "program": "our DFT code", "energy_above_hull_meV_per_atom": 7, "magnetic_order": "none"}, "run_times": {"this_property": ["Our DFT code, r²SCAN single point with Bader charges (16 atoms, 192 k-points): 13 s on 16 vCPUs (AMD EPYC)."]}}